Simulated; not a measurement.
{"formula": "CoThF6", "space_group": "R-3", "property": "band gap", "method": {"name": "HSE06, without phonons or spin–orbit coupling, but for the values that name the coupling", "program": "dft", "known_error": "In our tests on 44 magnetic insulators of 3d metals, HSE06 missed the measured gap, mostly an edge of absorption, by 0.7 eV on average, and was usually too wide."}, "notes": ["The least direct gap is taken within one spin.", "Excitations within a partly filled d shell can absorb light far below this gap.", "That is with the moments along c, and is only an estimate, since a magnet's band edges may be other states in the two methods.", "Coordinates of k are in the reciprocal axes of the conventional cell.", "The remaining notes are on the crystal's structure and ground state.", "r²SCAN+U can choose the wrong magnetic order, or give one to a crystal that really has none."], "caution": "The crystal's structure or ground state is in some doubt; see the notes after the results.", "structure": {"cell": {"a": 5.458, "c": 14.896}, "sites": [["Co", "3a", 0, 0, 0], ["Th", "3b", 0, 0, 0.5], ["F", "18f", 0.0204, 0.3127, 0.0796]], "relaxed_in": "r²SCAN+U (U = 2.3 eV on Co)", "starting_structure": "a calculated one from the Alexandria database"}, "values": {"band_gap_eV": 5.2, "gap_type": "indirect, but nearly direct", "valence_top_at": "zone-boundary point k = (0, 0, 1.5)", "conduction_bottom_at": "Γ", "least_direct_gap_eV": 5.22, "least_direct_gap_at": "zone-boundary point k = (0, 0, 1.5)", "band_gap_with_spin_orbit_eV": 5.19, "sizes_of_the_largest_moments_within_atomic_spheres_μB": {"Co": 2.66}}, "ground_state": {"method": "r²SCAN+U", "program": "dft", "energy_above_hull_meV_per_atom": 98, "band_gap_eV": 4.04, "band_gap_with_spin_orbit_eV": 4.03, "magnetic_order": "ferromagnetic", "kind_of_order_is_decided_in_this_method": false}, "notes_on_the_results": {"notes": ["Both edges belong to the minority spin.", "The gap with spin–orbit coupling is HSE06's, less the 0.01 eV that the coupling takes from the gap in r²SCAN+U on this structure.", "The remaining notes are on the crystal's structure and ground state.", "The crystal's relaxation began in space group P-1 with 8 atoms in the primitive cell, and ended within 0.03 Å of the higher symmetry of space group R-3.", "The magnetic order is undecided, since the lowest states are too close to rank with confidence."]}, "run_times": {"this_property": ["HSE06 single point with band energies (8 atoms, 50 k-points, bands at 3 k-points, spin-polarised): 55 s on 16 vCPUs (Intel Xeon)."]}}